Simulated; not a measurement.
{"formula": "RaBi2O4", "space_group": "C2/m", "property": "effective masses", "method": {"name": "r²SCAN+rVV10 without spin–orbit coupling or phonons, as the bare bands' conductivity masses, averaged over each edge's carriers at 300 K", "program": "The DFT code and BoltzTraP2 26.3.1", "known_error": "Without spin–orbit coupling, masses in compounds of Tl, Pb, Bi, Po or At can be far off, and in our tests on two lead chalcogenides were about four times the measured ones or more."}, "notes": ["The layers lie in the bc plane.", "A carrier's mass is the harmonic mean over directions.", "The distance to the next band is the least at one k-point, among the states within 0.1 eV of the edge.", "Spin–orbit coupling on its heavy atoms can change the masses markedly.", "Coordinates of k are in the reciprocal axes of the conventional cell.", "The remaining notes are on the crystal's structure and ground state.", "Nearly all the compounds of Ra from which the hull is built are copies of like elements' compounds, so a missing competing phase is likelier than usual.", "Without spin–orbit coupling, a wide gap in r²SCAN+rVV10 of an oxide of Bi is typically within about 10% of the measured edge of absorption.", "With spin–orbit coupling a gap in r²SCAN+rVV10 is usually too narrow, so it needn't be nearer the real one than the gap without."], "caution": "The crystal's structure or ground state is in some doubt; see the notes after the results.", "values": {"electron_mass_mₑ": 0.51, "electron_masses_by_direction_mₑ": {"along b": 0.27, "along c": 0.59, "along a": 2.5}, "electron_mass_within_layers_mₑ": 0.37, "electron_density_of_states_mass_mₑ": 1.1, "effective_density_of_conduction_states_at_300_K_per_cm3": 2.8e+19, "conduction_bottom_at": "near k = (0.05, 0.34, −0.5)", "distance_to_the_next_conduction_band_eV": 0.43, "hole_mass_mₑ": 2.1, "hole_masses_by_direction_mₑ": {"along b": 1.2, "at 3° from the normal to the bc plane": 2.4, "at 3° from c": 5.6}, "hole_mass_within_layers_mₑ": 2.0, "hole_density_of_states_mass_mₑ": 3.4, "effective_density_of_valence_states_at_300_K_per_cm3": 1.6e+20, "valence_top_at": "near k = (0.05, 0.34, −0.5)", "distance_to_the_next_valence_band_eV": 0.14}, "structure": {"cell": {"a": 19.815, "b": 4.47, "c": 6.186, "beta": 90.95}, "sites": [["Ra", "4i", 0.2309, 0, 0.2685], ["Bi", "4i", 0.0974, 0, 0.8204], ["Bi", "4i", 0.4316, 0, 0.7394], ["O", "4i", 0.0815, 0, 0.164], ["O", "4i", 0.1994, 0, 0.8396], ["O", "4i", 0.3405, 0, 0.5834], ["O", "4i", 0.404, 0, 0.0708]], "relaxed_in": "r²SCAN+rVV10", "starting_structure": "a guess, made by putting other elements into another crystal's structure, with its cell estimated from like compounds, by learned potentials and a fit to DFT's volumes"}, "ground_state": {"method": "r²SCAN+rVV10", "program": "dft", "energy_above_hull_meV_per_atom": 0, "magnetic_order": "none"}, "notes_on_the_results": {"notes": ["The remaining notes are on the crystal's structure and ground state.", "The crystal's relaxation moved far from the starting structure."]}, "run_times": {"this_property": ["r²SCAN+rVV10 single point with band energies, 5 runs (14 atoms, 36 k-points): from 39 s (bands at 65 k-points) to 54 s (bands at 320 k-points) on 16 vCPUs (Intel Xeon), summing to 3.6 min.", "r²SCAN+rVV10 single point with band energies (14 atoms, 36 k-points, bands at 2 k-points): 26 s on 4 vCPUs (AMD EPYC).", "BoltzTraP2, band interpolation and Boltzmann transport (14 atoms, 5 bands, 564 irreducible k-points): 7 s on 4 vCPUs (AMD EPYC).", "Together these used 60 vCPU-minutes."]}}